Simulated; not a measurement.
{"subject": "Segregation of Cl in place of Co to the coincidence interface of Si-terminated CoSi2(111) with Ru(0001)", "series": ["Guests in place of Co at the coincidence interface of Si-terminated CoSi2(111) with Ru(0001), in which the guest changes", "Cl in place of Co at the interfaces of CoSi2 (fluorite), in which the other material or the faces that meet changes"], "method": "Plane-wave PAW r²SCAN, at a cutoff of 510 eV, with no spin–orbit coupling, zero-point energy or entropy. The periodic cell has 157 sites and one guest for every 0.86 nm² of the interface, 9.9 Å from its images. Its size is fixed, and its second interface, whose atoms are held, is 15.3 Å away across the CoSi2. The learned potential PET-MAD proposed forms at the interface from 30 starts. r²SCAN relaxed 3 of those forms, mostly the likeliest to be lowest. The perfect crystal, in a cell of 96 sites, was searched likewise. Throughout, the perfect crystal included, the guest replaces one Co atom. It may prefer another sort of site, which isn't compared here. A guest beside a vacancy wasn't tried, and a large one may lie lower there. Nor was it tried on the sites of the Ru or inside that, where it may lie lower. Relaxations ran to 0.015 eV/Å, looser than the program's default, on 4 k-points with a Gaussian smearing of 0.25 eV. Each energy is a single point on 27 k-points, at a smearing of 0.15 eV, with a search for lower electronic states, extrapolated to no smearing. In those the program solves a few k-points and interpolates to the rest, which isn't its default, and the search's trials take a coarser mesh. The other cells' meshes are about as dense. The other methods are such single points on r²SCAN's lowest structures, scaled to their own volume of CoSi2: PBEsol (390 eV, lengths × 0.9993) and RPBE (390 eV, lengths × 1.0144). Neighbours are an element's atoms up to 1.25 times as far as its nearest. A segregation energy is a form's energy less that of the guest's lowest form in the perfect crystal, so a negative one means that the interface binds it. The perfect crystal's lowest form was also relaxed in r²SCAN in a cell of 324 sites. That changes its lowest energy by -0.15 eV in r²SCAN, and the segregation energies count from there. PBEsol and RPBE take r²SCAN's change. Whether the guest would dissolve or precipitate isn't tested.", "known_errors": "In our tests on 6 cases at interfaces, twice the area moved the lowest segregation energy by 0.04 eV on average (8% of the mean size, and at most 0.11 eV), and the change in the work of separation by 0.07 eV on average (8% of the mean size, and at most 0.18 eV). Harder searches on other potentials found a form over 0.05 eV lower, in the bulk or at the interface, in none of 20 random cases, and on the faces in 4 of 20. None of those tests had a compound wire or SiO2. ", "lab_check": "Too few measurements could be compared to pass or fail our segregation energies at interfaces. Against the only one, a loosely measured enthalpy at Al's interface with Al₂O₃, r²SCAN bound the guest too weakly, by 57% of the measured size.", "clean_interface": {"method": "r²SCAN", "surface_cells_of_wire_and_partner": [7, 13], "angle_between_their_shortest_lattice_vectors_deg": 5.2, "wire_strain_percent": 0, "partner_principal_strains_percent": [2.0, 2.0], "wire_thickness_A": 15.3, "partner_thickness_A": 8.5, "wire_atoms_in_a_full_layer": 21, "wire_atoms_added_at_the_interface": 0, "wires_outer_layers": [{"atoms": 21, "spacing_from_the_partners_first_layer_A": 2.6}], "pairs_across_the_interface": {"Co-Ru": {"shortest_A": 2.7, "within_3.26_A": {"pairs_per_nm2": 17.5, "mean_A": 2.77}}, "Si-Ru": {"shortest_A": 2.28, "within_3.08_A": {"pairs_per_nm2": 29.2, "mean_A": 2.61}}}, "a_layer_of_the_wire": "It has 3 planes, over which its values are means. The outermost plane is 1.89 Å from the partner's first layer.", "work_of_separation_J_m2": 3.85, "work_of_parting_one_layer_within_the_wire_J_m2": 3.13, "found_by": "learned potentials' searches over translations and the number of the wire's formula units, with the lowest forms relaxed in r²SCAN. The orientation and termination were chosen, and the interface was kept sharp."}, "in_the_perfect_crystal": [{"form": "in place of Co", "r²SCAN": {"site_without_the_guest": {"neighbours": "8 Si at a mean 2.30 Å", "Voronoi_volume_A3": 10.6}, "guest_to_neighbours_A": {"Si": [2.61, 2.61, 2.61, 2.61, 2.61, 2.61, 2.61, 2.61]}, "guest_Voronoi_volume_A3": 15.4, "largest_move_of_the_host_A": 0.31, "guest_Bader_charge_e": -0.88}}], "at_the_interface": [{"form": "in place of Co, 1.3 Å from the plane (the roomiest site)", "such_places_per_nm2": 1.17, "r²SCAN": {"site_without_the_guest": {"neighbours": "7 Si at a mean 2.44 Å and 3 Ru at a mean 2.82 Å", "Voronoi_volume_A3": 12.8}, "guest_off_that_site_A": 0.55, "guest_to_neighbours_A": {"Si": [2.44, 2.53, 2.54, 2.54, 2.95, 2.95, 2.95], "Ru": [3.35, 3.35, 3.36]}, "guest_Voronoi_volume_A3": 17.7, "largest_move_of_the_host_A": 0.43, "guest_Bader_charge_e": -0.8, "segregation_energy_eV": -0.85}}, {"form": "in place of Co, 1.1 Å from the plane (the tightest site)", "such_places_per_nm2": 3.5, "r²SCAN": {"site_without_the_guest": {"neighbours": "7 Si at a mean 2.26 Å and 1 Ru at a mean 2.73 Å", "Voronoi_volume_A3": 10.6}, "guest_off_that_site_A": 1.21, "guest_to_neighbours_A": {"Si": [2.38, 2.66, 2.78, 2.82, 2.9], "Ru": [2.43, 2.51], "Co": [3.22, 3.34, 3.72, 3.87, 3.98]}, "guest_Voronoi_volume_A3": 16.3, "largest_move_of_the_host_A": 1.79, "guest_Bader_charge_e": -0.69, "segregation_energy_eV": 0.32}}], "lowest_form": {"segregation_energy_eV": {"r²SCAN": -0.85, "PBEsol": -0.77, "RPBE": -0.86}, "agreement": "The methods agree on the sign. In r²SCAN, PBEsol and RPBE the interface binds the guest. They span 0.09 eV, or 10% of the largest."}, "cohesion": {"method": "The cell is parted between its two materials by 13 Å of vacuum, with a dipole correction, and relaxed. The change in the work of separation is the guest's energy on the faces less that in its lowest form at the interface (Rice and Wang's measure), so a positive one strengthens it and a negative one embrittles it. This is ideal brittle parting, with no plasticity, and it matters only as far as the guest gathers there. r²SCAN relaxed 2 of the potential's forms on the faces. The two materials stay joined at the cell's second interface.", "lab_check": "This sort missed its lab check, of the sign of a guest's effect on adhesion. With the guest in the lowest form that counted on either face, r²SCAN (in some cases r²SCAN+rVV10) had the right sign in 12 of 13 cases where it lowers a measured adhesion, and in 6 of 11 where it raises one (3 of 11 before we found values on oxides' faces unsound, and stopped counting them). With the guest kept on the wire's face those were 9 of 13 and 9 of 11. Most of the measurements are loose, and a bare face can be far more reactive than a real one.", "with_the_guest_on_the_face_of_the_wire": {"form": "1.8 Å beyond the outermost plane of the face of CoSi2, with one Co site left empty 2.7 Å away", "r²SCAN": {"site_without_the_guest": {"neighbours": "7 Si at a mean 2.29 Å"}, "guest_off_that_site_A": 2.69, "guest_to_neighbours_A": {"Si": [2.1]}, "largest_move_of_the_host_A": 0.2, "guest_Bader_charge_e": -0.76, "change_in_work_function_eV": 0.01, "segregation_energy_eV": -3.89}, "change_in_work_of_separation_eV_per_guest": {"r²SCAN": -3.04, "PBEsol": -2.67, "RPBE": -2.78}, "at_this_coverage": {"r²SCAN": {"J_m2": -0.57, "percent_of_the_clean_work": -14.8}}, "agreement": "The methods agree on the sign. In r²SCAN, PBEsol and RPBE it lowers the work of this parting, which may not be the easiest. They span 0.37 eV, or 12% of the largest."}, "with_the_guest_on_the_face_of_the_other_material": "No form there counted, so there's no value, though that parting may be the easier one.", "notes_on_the_results": {"doubts": ["The clean CoSi2 parts more easily within itself, so this isn't where the joint would break, and its own atoms may also gain by staying on the other face."]}}, "structure": {"about": "The lowest form at the interface, relaxed in r²SCAN, in Å, from the guest outwards. The interface is normal to z.", "cell": [[9.396, 3.255, 0.0], [-7.517, 6.51, 0.0], [5.638, -1.085, 23.791]], "atoms": "Cl 0.00 0.00 0.00; Si 0.00 0.00 -2.44; Si 0.00 -2.42 -0.75; Si -2.10 1.21 -0.74; Si 2.10 1.22 -0.75; Si 2.42 -1.29 1.09; Si -0.09 2.74 1.09; Si -2.33 -1.44 1.10; Ru 1.39 -0.60 2.99; Ru -1.22 -0.90 2.99; Ru -0.17 1.51 2.99; Co 0.04 -2.16 -2.94; Co -1.89 1.05 -2.94; Co 1.86 1.12 -2.94; Co 1.77 -3.30 0.36; Co -3.75 0.12 0.36; Co 1.98 3.19 0.36; Co -1.92 -3.26 -0.04; Co 3.79 -0.03 -0.05; Co -1.86 3.30 -0.04; Ru 0.37 -3.12 2.83; Ru -2.89 1.24 2.84; Ru 2.52 1.89 2.84; Si 1.90 -3.27 -2.13; Si -3.79 0.00 -2.13; Si 1.89 3.29 -2.13; Si -1.87 -1.10 -3.78; Si 1.90 -1.07 -3.78; Si -0.02 2.18 -3.78; Si -1.90 -3.26 -2.30; Si -3.78 -2.15 -0.78; Si 3.77 -0.01 -2.30; Si -1.87 3.28 -2.30; Si 3.75 -2.20 -0.78; Si 0.03 4.35 -0.78; Si -0.23 -4.36 0.91; Si -3.66 2.39 0.91; Si 3.90 1.98 0.91; Ru 4.15 -0.38 2.69; Ru 2.99 -2.94 2.83; Ru 1.06 4.07 2.83; Ru -4.05 -1.11 2.83; Ru 0.18 -1.64 4.98; Ru 1.33 0.98 4.98; Ru -1.51 0.67 4.98; Co -3.75 -2.13 -3.00; Co 3.72 -2.18 -3.00; Co 0.04 4.32 -3.00; Si -1.89 1.08 -5.27; Si 0.01 -2.18 -5.27; Si 1.88 1.10 -5.27; Si -3.77 2.15 -3.74; Si -5.64 1.09 -0.60; Si 5.64 -1.08 0.86; Ru 2.95 -1.33 4.89; Ru -2.63 -1.89 4.89; Ru -0.33 3.23 4.89; Ru -5.64 1.09 2.16; Co -5.64 1.09 -2.87; Co -1.87 -1.08 -6.05; Co 1.87 -1.07 -6.05; Co -0.01 2.16 -6.05; Ru 4.04 1.17 4.86; Ru 1.74 -3.90 4.90; Ru -4.24 0.45 4.90; Ru 2.51 3.46 4.90; Si 0.00 0.00 -6.82; Si 3.75 -2.17 -5.29; Si -3.76 -2.16 -5.29; Si 0.01 4.34 -5.29; Si -5.65 -1.06 -3.74; Si 5.64 -1.08 -3.75; Ru 5.78 -2.72 2.69; Ru -1.33 -0.97 6.90; Ru 1.51 -0.66 6.90; Ru -0.18 1.65 6.90; Co -3.78 2.17 -6.01; Ru 6.99 -0.14 2.69; Ru 5.64 -1.08 4.81; Ru 4.48 -3.59 4.86; Ru 2.63 1.90 6.99; Ru 0.32 -3.22 6.99; Ru -2.96 1.34 6.99; Si -1.87 -3.26 -6.74; Si 3.76 0.02 -6.74; Si -1.89 3.26 -6.74; Si -5.64 1.09 -5.22; Si -3.75 0.01 -6.80; Ru 3.04 -2.92 7.01; Ru 4.25 -0.42 6.98; Co -5.63 -1.06 -6.01; Co 5.64 -1.08 -6.01; Si 0.04 2.16 -8.33; Si 1.85 -1.11 -8.33; Si -1.89 -1.04 -8.33; Si -7.49 2.17 -3.74; Ru 0.16 -1.48 8.90; Ru 1.21 0.89 8.90; Ru -1.37 0.60 8.90; Ru 5.34 2.09 7.01; Ru -5.64 1.09 7.06; Co 0.00 0.00 -9.13; Si -3.79 2.17 -8.30; Ru 5.76 -2.61 6.98; Si -5.64 3.26 -6.80; Ru 2.91 -1.24 9.01; Ru -2.54 -1.89 9.01; Ru -0.38 3.15 9.01; Ru 8.39 -0.83 4.86; Co -1.84 -3.23 -9.02; Co 3.72 0.02 -9.02; Co -1.88 3.21 -9.02; Ru 6.90 -0.21 6.98; Co -7.50 2.16 -6.01; Co -3.77 0.05 -9.12; Ru 4.00 1.13 9.05; Ru 1.73 -3.76 9.16; Ru -4.13 0.39 9.16; Ru 2.40 3.38 9.16; Si -5.62 -1.06 -8.30; Si 5.64 -1.08 -8.29; Si -7.52 0.00 -6.80; Si 0.02 -2.15 -9.92; Si -1.88 1.07 -9.92; Si 1.86 1.10 -9.92; Si -3.76 -2.17 -9.72; Ru 4.54 -3.61 9.05; Ru 5.64 -1.08 9.62; Co -5.67 3.22 -9.12; Si 0.04 -2.39 10.98; Si 2.05 1.24 10.98; Si -2.09 1.16 10.98; Co 0.00 0.00 11.28; Si -3.76 4.34 -9.72; Ru 8.53 -2.41 7.01; Si 0.00 0.00 -11.38; Si -7.50 2.14 -8.30; Si -5.64 1.09 -9.97; Si 3.64 -2.35 10.95; Co -7.47 -0.01 -9.12; Si -1.86 -3.20 -11.24; Si 3.71 0.00 -11.24; Si -1.85 3.22 -11.24; Si -3.78 0.02 -11.39; Co 3.78 -0.10 11.44; Si 5.54 1.28 10.95; Ru 8.38 -0.77 9.05; Si -5.64 1.09 10.96; Co 1.85 -3.31 11.85; Co -3.79 0.06 11.85; Co 1.94 3.26 11.85; Si -5.64 3.23 -11.39; Co 5.71 -3.18 11.44; Si -9.40 1.09 -9.72; Si 7.73 -2.18 10.95; Si -7.49 0.02 -11.39; Co 7.42 0.03 11.44"}, "run_times": ["relaxations with the learned potential PET-MAD, which propose the guest's sites, 3 runs (96 to 157 atoms): 46 to 477 s each on 16 vCPUs (AMD EPYC).", "r²SCAN relaxation, 9 runs (96 to 157 atoms): 48 to 1,714 s each on 8 vCPUs (AMD EPYC, Intel Xeon).", "r²SCAN single point, with a search for lower electronic states, in the DFT code, 4 runs (96 atoms): 340 to 477 s each on 8 vCPUs (AMD EPYC).", "PBEsol stresses of the perfect crystal, for its lattice, in the DFT code (3 atoms): 6 s on 16 vCPUs (AMD EPYC).", "PBEsol single point, with a search for lower electronic states, in the DFT code, 2 runs (96 atoms): 176 to 418 s each on 8 vCPUs (AMD EPYC, Intel Xeon).", "RPBE stresses of the perfect crystal, for its lattice, in the DFT code (3 atoms): 6 s on 16 vCPUs (AMD EPYC).", "RPBE single point, with a search for lower electronic states, in the DFT code, 2 runs (96 atoms): 163 to 1,002 s each on 8 vCPUs (AMD EPYC, Intel Xeon).", "r²SCAN single point, with a search for lower electronic states, in the DFT code, 2 runs (157 atoms): 1,094 to 1,864 s each on 16 vCPUs (AMD EPYC).", "r²SCAN single point, with a search for lower electronic states, in the DFT code, 5 runs (157 to 324 atoms): 57 to 82 s each on one H100.", "PBEsol single point, with a search for lower electronic states, in the DFT code, 2 runs (157 atoms): 27 to 34 s each on one H100.", "PBEsol single point, with a search for lower electronic states, in the DFT code (157 atoms): 26 s on one H200.", "RPBE single point, with a search for lower electronic states, in the DFT code, 2 runs (157 atoms): 28 to 39 s each on one H100.", "RPBE single point, with a search for lower electronic states, in the DFT code (157 atoms): 28 s on one H200.", "r²SCAN relaxation (157 atoms): 15 s on one H200.", "r²SCAN relaxation, 5 runs (157 to 324 atoms): 11 to 18 s each on one H100.", "PBEsol single point, with a search for lower electronic states, in the DFT code (157 atoms): 888 s on 16 vCPUs (Intel Xeon).", "RPBE single point, with a search for lower electronic states, in the DFT code (157 atoms): 1,054 s on 16 vCPUs (Intel Xeon)."]}